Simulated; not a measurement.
{"formula": "CuNi2F6", "space_group": "P4_2/mnm", "property": "orbital make-up of the electronic states", "method": {"name": "r²SCAN+U (U = 3 eV on Cu and 2.4 eV on Ni), with Löwdin's projections of the states", "program": "our DFT code", "known_error": "In our tests on eleven compounds of Cr to Ni, VASP's U, which acts on other orbitals than our DFT code's, gave the d states 1 to 9 points more of the valence edge, in one made the lowest empty state another band's, and moved the d states' centre up by up to 0.4 eV and the anion's p down by up to 0.6 in the five where those were compared, while another choice of orbitals often changes a share by 10 to 60% of itself."}, "notes": ["Our DFT code projects the states on free atoms' orbitals, made orthogonal by Löwdin's method, and our own script averages over energy, so counts and shares are approximate.", "A shell's centre is the mean energy of the middle 80% of its filled states, over all its element's atoms, and its marks are the means around their 10% and 90% points. Its count includes its share of the bonds, so a formally empty shell has one too.", "What a shell has below the lowest energy that is counted, as in the 2s bands of N, O and F, is left out, so its count can be short.", "Energies are from the valence-band top, and states are counted down to −12 eV. A shell may have gaps between its marks, so its centre is a mean and needn't be a level. Weight in a distant band can pull a mark far out, and the centre too.", "The U lowers the filled states of the shell that it acts on and raises the empty ones, so these figures depend on its size.", "The shares of the highest filled and the lowest empty state are means over any states that are degenerate with them. Those within 0.3 eV can differ, since a flatter band nearby can outweigh that state.", "The rest of the states lies in shells that aren't named, such as most elements' outer s, or in no orbital, as between the atoms. Most metals' empty p shells aren't projected on, so their neighbours' counts and shares take in part of that weight.", "The remaining notes are on the crystal's structure and ground state.", "In our tests on five chlorides and bromides, the gap in r²SCAN with a U was up to 1.5 eV too narrow. We have tested no fluoride, whose gap may be several eV too narrow.", "r²SCAN+U can choose the wrong magnetic order, or give one to a crystal that really has none.", "Where Cu is beyond divalent, the gap and the moments can be false: r²SCAN with a U gave both to LaCuO₃, whose films are paramagnetic metals (Wang et al., arXiv:2504.07369, 2025)."], "caution": "The crystal's structure or ground state is in some doubt; see the notes after the results.", "structure": {"cell": {"a": 4.609, "c": 9.42}, "sites": [["Cu", "2a", 0, 0, 0], ["Ni", "4e", 0, 0, 0.3329], ["F", "4f", 0.2966, 0.2966, 0], ["F", "8j", 0.3014, 0.3014, 0.3294]], "relaxed_in": "r²SCAN+U (U = 3 eV on Cu and 2.4 eV on Ni)", "starting_structure": "a calculated one from the Alexandria database"}, "values": {"filled_shells": {"Cu 3d": {"electrons_per_atom": 9.1, "centre_eV": -3.2, "lower_mark_eV": -5.6, "upper_mark_eV": -1.1}, "Ni 3d": {"electrons_per_atom": 8.1, "centre_eV": -1.98, "lower_mark_eV": -5.1, "upper_mark_eV": -0.6}, "F 2p": {"electrons_per_atom": 5.7, "centre_eV": -3.58, "lower_mark_eV": -5.6, "upper_mark_eV": -1.3}}, "shares_within_0.3_eV_of_the_valence_band_top_percent": {"F 2p": 43, "Cu 3d": 39, "Ni 3d": 16, "the rest": 1}, "shares_within_0.3_eV_of_the_conduction_band_bottom_percent": {"Cu 3d": 81, "F 2p": 15, "Ni 3d": 1, "the rest": 3}, "shares_of_the_highest_filled_state_percent": {"F 2p": 48, "Cu 3d": 31, "Ni 3d": 19, "the rest": 1}, "shares_of_the_lowest_empty_state_percent": {"Cu 3d": 83, "F 2p": 11, "Ni 3d": 1, "the rest": 5}}, "ground_state": {"method": "r²SCAN+U", "program": "our DFT code", "energy_above_hull_meV_per_atom": 13, "magnetic_order": "antiferromagnetic"}, "notes_on_the_results": {"notes": ["The remaining notes are on the crystal's structure and ground state.", "The electrons with a U may settle in several states, and this is the lowest that a search found in this cell."]}, "run_times": {"this_property": ["Our DFT code, r²SCAN+U single point with density of states (18 atoms, 108 k-points, 864-point k-mesh for the density of states, spin-polarised): 39 s on 16 vCPUs (AMD EPYC)."]}}